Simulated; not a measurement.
{"formula": "FeSi2", "space_group": "Cmce", "property": "point defect", "of": {"defect": "Sb on Si's site", "site": ["Si", "16g", 0.1282, 0.2265, 0.4506]}, "method": {"name": "HSE06 supercell at one k-point, with the atoms relaxed from where r²SCAN left them after a search in PBEsol, and corrected for its size, with r²SCAN's changes of energy in a larger supercell of 144 atoms", "program": "VASP 6.6.1, with our DFT code for the band gap and the permittivities, and pydefect 0.10.1 for the correction", "known_error": "Twenty donors' levels were 0.13 eV from measured ones on average, but the eight deeper than 0.1 eV were 0.3 off and the worst 1.2; those tests had no larger supercell and no relaxation in the hybrid."}, "notes": ["Only the nearest neighbours are listed, so longer bonds may be left out. An element's sites are numbered in the order in which the structure lists them.", "HSE06 may make the gap of a non-magnetic compound of Fe far too wide, as it does pyrite's by over 1 eV, so levels may lie nearer one edge or both than is given.", "The remaining notes are on the crystal's structure and ground state.", "In an intermetallic compound, boride, carbide or silicide of a transition metal, the gap in r²SCAN can be too wide as well as too narrow."], "caution": "Some of these results are doubtful; see the notes after them.", "values": {"host_band_gap_eV": 1.62}, "structure": {"cell": {"a": 9.815, "b": 7.704, "c": 7.755}, "sites": [["Fe", "8d", 0.2168, 0, 0], ["Fe", "8f", 0, 0.1932, 0.1878], ["Si", "16g", 0.1267, 0.0444, 0.727], ["Si", "16g", 0.1282, 0.2265, 0.4506]], "relaxed_in": "r²SCAN", "starting_structure": "a measured one from the Crystallography Open Database"}, "ground_state": {"method": "r²SCAN", "program": "our DFT code", "energy_above_hull_meV_per_atom": 0, "magnetic_order": "none"}, "notes_on_the_results": {"notes": ["Charges from +1 to −1 were calculated, in a supercell of 72 atoms whose images lie 9.8 Å apart. There, at one mean-value k-point, away from Γ, VASP relaxed 38 defect structures with PBEsol, and then, with r²SCAN, the best at each charge that the defect held. A relaxation stops, often at its first step in the second functional, once it is predicted to gain under 4 meV more in the first or 8 meV in the second, and that gain is counted. One that runs out of steps may have up to 50 meV left. The size correction (after Kumagai and Oba) uses a static permittivity of 38 to 40 by axis. Each of two sites of Si had its own search through the charges. The numbers here are for the site Si2, on which the defect costs least in r²SCAN, to within 0.05 eV, at a charge of 0.", "VASP then relaxed the perfect cell and three of the defect's structures in HSE06, on the same lattice. The perfect cell's atoms moved by up to 0.02 Å, which gained 0.04 eV, and the defect's structures were given the same moves beforehand. The valence-band top is the perfect cell's highest level, moved by r²SCAN's step from its k-point to the true top. The gap of 1.62 eV is HSE06's by our DFT code on r²SCAN's structure, plus the 0.02 eV by which relaxing widened it at the cell's k-point.", "A carrier that is widely spread in r²SCAN isn't shown to be localised in the hybrid. In so small a cell its exchange with itself and the size correction then make its level too deep, so that isn't settled.", "A charge of −1 isn't counted, since its last carriers may belong to the host, and stay near the defect only in so small a cell. But it may be a real state of the defect.", "With r²SCAN, VASP also relaxed the states that are stable or nearly so in a larger supercell, of 144 atoms whose images lie 12.5 Å apart, and corrected them likewise. That changed their energies by −0.04 eV at +1, −0.08 eV at 0 and −0.13 eV at −1. HSE06 wasn't run in that cell, and its energies at those charges are given the same changes.", "As the Fermi level rises through the gap, the defect's charge seems to go from +1 to 0, then −1. (+1/0) isn't settled, and came out 0.84 eV above the valence-band top and 0.77 eV below the conduction-band bottom. (0/−1) isn't settled, and came out 1.30 eV above the valence-band top and 0.32 eV below the conduction-band bottom.", "Counting from the valence-band top, the study from r²SCAN's energies, in HSE06's gap of 1.60 eV on r²SCAN's structure, has (+1/0) at 1.36 eV.", "At a charge of +1, it has 4 Fe at 2.39 to 2.44 Å and 5 Si at 2.59 to 2.70 Å, where Si had 4 Fe at 2.30 to 2.42 Å and 5 Si at 2.47 to 2.57 Å. At a charge of 0, with one unpaired electron and 54% of the atoms' spin on six Fe, it has 4 Fe at 2.42 to 2.48 Å and 5 Si at 2.58 to 2.68 Å, where Si had 4 Fe at 2.30 to 2.42 Å and 5 Si at 2.47 to 2.57 Å. At a charge of −1, it has 4 Fe at 2.41 to 2.54 Å and 5 Si at 2.58 to 2.69 Å, where Si had 4 Fe at 2.30 to 2.42 Å and 5 Si at 2.47 to 2.57 Å.", "The defect's own relaxation in HSE06 gained 0.00 eV at +1, 0.02 eV at 0 and 0.03 eV at −1.", "The following capture's numbers are only for information, and aren't settled, since its level isn't. At a charge of 0 the defect can capture a hole from the valence-band top, which frees 0.84 eV. The atoms then move, by 1.4 amu^½ Å in mass-weighted distance, and give 0.20 eV to phonons, so the emission peaks at 0.65 eV. Of that relaxation, 0.05 eV is the correction for the cell's size, mostly for the ions' polarisation beyond it. The motion and its forces are only those within the cell. By the forces that set off that motion, the phonons' mean energy is 37 meV, and so the Huang–Rhys factor is 5.4. That makes the band 0.20 eV wide at half its height in the cold, and 0.26 eV at 300 K. The two states' parabolas cross 0.53 eV up, which is the classical barrier to capture without light. Any error in HSE06's gap passes into these energies.", "At a charge of 0 the host's own atoms have taken moments in the hybrid, which the runs without spin lack. That can make it far too stable, so these levels and energies can't be trusted. This method has missed carriers that trap themselves on low-spin Co in its oxides, so it may miss one on Fe here, and a level near a band edge may in truth be deeper. At a charge of −1 the extra electrons spread widely from each of the search's usual starting structures that settled in PBEsol, whose conduction band lies too low. A DX centre isn't ruled out.", "The levels on the other site are only for information, and are from r²SCAN's energies in the first supercell, counted from HSE06's valence-band top. On Si1 it costs 0.23 eV more in mid-gap, and has (+1/0) at 1.39 eV."]}, "run_times": {"this_property": ["Our DFT code, r²SCAN single point (24 atoms, 36 k-points): 13 s on 4 vCPUs (AMD EPYC).", "Our DFT code, HSE06 single point with band energies (24 atoms, 64 k-points, bands at 4 k-points): 3.9 min on 16 vCPUs (AMD EPYC).", "Our DFT code, r²SCAN single point with band energies (24 atoms, 64 k-points, bands at 4 k-points): 18 s on 4 vCPUs (AMD EPYC).", "Our DFT code, r²SCAN DFPT Γ-point phonons, permittivity and Born charges with their ground state (24 atoms, 72 k-points, further k-points of its own for the field's response): 91 s on 16 vCPUs (AMD EPYC).", "pydefect, finite-size charge corrections, 44 runs: 2 to 4 s each on 4 vCPUs, summing to 96 s.", "Its runs, timed or not, include those on the perfect crystal, and the semilocal search for the defect's structures."]}}